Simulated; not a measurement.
{"formula": "Ba9In4H", "space_group": "I4/m", "property": "relaxed structure and formation energy", "method": {"name": "r²SCAN", "program": "dft", "known_error": "On alloys and other crystals with few anions or none in our tests, it missed measured formation enthalpies by 0.05 eV per atom and volumes by 1.5% on average. Its competing phases and elements may have used one too. Put on one zero, their energies agreed within 0.13 meV per atom in nine of ten, but about one magnetic run in fifty ended in another state."}, "notes": ["A learned potential took the relaxation's first steps, and DFT finished it. No distortion of lower symmetry was looked for, except any that an order of spins or orbitals brings, so the crystal may be unstable against one.", "The hull is built from a list of measured and predicted phases of these elements, in the same method. Most of those were relaxed by a learned potential and then loosely by DFT, which in a few left the potential's cell as it was.", "The states at the Fermi level are averaged over about 0.1 eV.", "A label such as Ba1 counts that element's sites, in the structure's order.", "The formation energy is relative to bcc Ba, tetragonal In and H₂ molecules.", "Our list of phases has no other structure of this formula, so none was compared."], "caution": "Some of these results are doubtful; see the notes after them.", "structure": {"cell": {"a": 14.068, "c": 5.953}, "sites": [["Ba", "2a", 0, 0, 0], ["Ba", "8h", 0.1157, 0.3702, 0], ["Ba", "8h", 0.3172, 0.6079, 0], ["In", "8h", 0.0993, 0.7613, 0], ["H", "2b", 0, 0, 0.5]], "relaxed_in": "r²SCAN", "before_relaxation": {"source": "a calculated one from the Materials Project", "space_group": "I4/m", "cell": {"a": 14.118, "c": 5.97}, "sites": [["Ba", "2a", 0, 0, 0], ["Ba", "8h", 0.1148, 0.372, 0], ["Ba", "8h", 0.3172, 0.6087, 0], ["In", "8h", 0.0985, 0.7611, 0], ["H", "2b", 0, 0, 0.5]]}}, "values": {"formation_energy_eV_per_atom": -0.446, "energy_above_hull_meV_per_atom": 3, "cohesive_energy_eV_per_atom": 2.61, "band_gap_eV": 0.0, "states_at_fermi_level_per_eV_per_atom": 1.18, "unenhanced_sommerfeld_coefficient_mJ_per_K2_per_mol_of_atoms": 2.77, "density_g_per_cm3": 4.78, "volume_Å3_per_atom": 42.08, "magnetic_order": "ferromagnetic", "kind_of_order_is_decided_in_this_method": false, "net_moment_μB_per_formula_unit": 0.42, "dimensions_of_bonding": 3, "is_polar": false, "nearest_neighbours_Å": {"Ba–H": 2.98, "Ba–In": 3.55}, "neighbours": {"Ba1": "2 H at 2.98 Å (180° apart) and 4 In at 3.64 Å", "Ba2": "4 In (1 at 3.55, 2 at 3.64 and 1 at 4.19 Å) and 8 Ba at 3.96 to 4.56 Å", "Ba3": "1 H at 2.99 Å, 5 In (2 at 3.69, 1 at 3.75 and 2 at 4.24 Å) and 8 Ba at 3.96 to 4.38 Å", "In": "10 Ba at 3.55 to 4.24 Å", "H": "6 Ba (2 at 2.98 and 4 at 2.99 Å) [HBa₆ octahedron]"}, "lowest_mixture_of_other_formulas": [{"formula": "Ba28In11", "space_group": "Imm2", "share_of_atoms": 0.737, "formation_energy_eV_per_atom": -0.395, "structure_is_by_analogy": true}, {"formula": "BaIn", "space_group": "Cmcm", "share_of_atoms": 0.155, "formation_energy_eV_per_atom": -0.579, "structure_is_from": "the Materials Project"}, {"formula": "BaH2", "space_group": "Pnma", "share_of_atoms": 0.107, "formation_energy_eV_per_atom": -0.637, "structure_is_from": "the Materials Project"}], "energy_above_that_mixture_meV_per_atom": 3}, "notes_on_the_results": {"notes": ["The relaxed crystal is itself among the listed phases, one from the Materials Project, and the Materials Project or the COD lists a sample in its space group.", "The magnetic order is undecided, since the lowest states are too close to rank with confidence. DFT often gives a metal weak moments that the real one lacks, so this one's may not be real."]}, "run_times": {"relaxation_and_ground_state": ["r²SCAN single point, 2 runs (14 atoms): 14 s (81 k-points, light settings) and 48 s (24 k-points, spin-polarised) on 4 vCPUs (AMD EPYC).", "r²SCAN single point, 9 runs (spin-polarised, light settings): from 16 s to 3.0 min (both of those: 14 atoms, 81 k-points) on 16 vCPUs (AMD EPYC), summing to 7.5 min.", "r²SCAN relaxation, 3 runs (14 atoms): from 17 s (160 k-points, 3 steps) to 75 s (81 k-points, spin-polarised, 6 steps) on 16 vCPUs (AMD EPYC), summing to 2.7 min.", "r²SCAN single point with band energies (14 atoms, 160 k-points, bands at 79 k-points, spin-polarised): 71 s on 16 vCPUs (AMD EPYC).", "Together these used 3.1 vCPU-hours."]}}